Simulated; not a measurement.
{"series": "interstitial H in a stack of nitrided SiO₂ on 4H-SiC(11-20), by its depth at interface 2, 4H-SiC(11-20) under nitrided SiO₂", "what_changes": "its depth, and with it the local bonds and strain, and the potential of any built-in field, which in a glass is an accident of this small cell", "about": "These values are gathered from the members' own records, and the series may have further members that aren't given here. A pair of members is compared in the methods that have both. The methods disagree on it if two put it in opposite orders, each by more than any stated margin, and it's otherwise too close to tell if one is within that margin. Signs are counted likewise. A percentage is null where the mean size is within the margin. Agreement between methods doesn't show that they're right.", "quantities": [{"quantity": "the formation energy of charge +1, in eV, with atoms exchanged with their elements and the Fermi level at the valence edge of 4H-SiC", "methods_and_checks": ["Plane-wave PAW DFT, with waves that fade out about a cutoff of 510 eV and end at 561, the one k-point (¼, ¼, ¼) and 0.01 eV of Gaussian smearing. The meta-GGA r²SCAN and the screened hybrid HSE06 each relaxed all the atoms, at a fixed lattice. Each cell is a periodic stack of 200 to 350 atoms or so, and a charge's images are corrected for in a model of layered dielectrics. Each charge has the lowest form that a search found near that site with the charge kept at the defect. Where a level lies outside the stack's gap, one of its charges is only metastable, and may lie several eV over a form that gives its carrier to the bands. A layer's band edges are calculated apart, in the same functional on a k-mesh, and lined up by the potential at its inner atoms. They are the bulk material's, and lack a thin layer's confinement, though a monolayer's are those of the lone sheet. A crystal's have r²SCAN's shift from spin–orbit coupling, which nothing else has, and a glass's lie in the tails of its bands. Against 10 measured levels of dangling bonds at Si and SiC under SiO₂, HSE06 was 0.58 eV off on average (28% of the gap). That failed our check, as it did no better between like cases than predicting no change. On Si its +1/0 levels were on average 0.31 eV too low (28%), and its 0/−1 levels 0.13 eV too high (12%). On SiC those of a C adatom over a second-layer C, which may not be the measured centre, were 2.01 eV too high (62%). On the hollow site, which was tried afterwards, its +1/0 level was 0.43 eV too low (13%), and its 0/−1 level 0.92 eV too high (28%). Against 46 measured levels of main-group defects in bulk crystals, placed in the middle of such stacks' channels, HSE06 gave a value for 43, and was 0.13 eV off on average (7% of the gap). That missed our marks, but beat predicting no change between like cases. Against 24 measured levels of transition metals placed likewise, HSE06 was 0.18 eV off on average (13% of the gap). That passed our check. Against 9 measured levels in insulators, which are less surely assigned, HSE06 gave a value for 7, and was 0.54 eV off on average (8% of the insulator's calculated gap), mostly too low. That missed our marks, but beat predicting no change between like cases. Against 36 measured valence offsets at insulators, HSE06 was 0.73 eV off on average (36% of their size), mostly too low. That missed our marks, but beat predicting no change between like cases. HSE06's isotropic hyperfine couplings were a median of 22% from 9 measured ones. That missed our marks, but beat predicting no change between like cases."], "members": [{"member": "3.1 Å into the amorphous SiO₂ from interface 1, 4H-SiC(11-20) under nitrided SiO₂ (started beside O249)", "note": "Its own record counts from the other face of 4H-SiC, whose edge differs by -0.00 eV in HSE06.", "HSE06": -0.31, "HISS": -0.61, "r²SCAN": 0.18}, {"member": "0.1 Å into the amorphous SiO₂ from interface 2, 4H-SiC(11-20) under nitrided SiO₂ (started beside O196)", "HSE06": -1.38, "HISS": -1.69, "r²SCAN": -0.91}, {"member": "0.0 Å into the amorphous SiO₂ from interface 2, 4H-SiC(11-20) under nitrided SiO₂ (started beside O237)", "note": "In HSE06's charge 0 one of the stack's own H atoms has left its bond (Si1–H164) to form H₂, which makes another defect. Its energy and levels include that reaction.", "HSE06": -1.45, "HISS": -1.76, "r²SCAN": -0.98}, {"member": "0.0 Å into the amorphous SiO₂ from interface 2, 4H-SiC(11-20) under nitrided SiO₂ (started beside O206)", "HSE06": -1.62, "HISS": -1.94, "r²SCAN": -1.15}, {"member": "1.9 Å into the 4H-SiC from interface 2, 4H-SiC(11-20) under nitrided SiO₂ (started beside C22)", "HSE06": 0.14, "HISS": -0.12, "r²SCAN": 0.66}, {"member": "3.3 Å into the 4H-SiC from interface 2, 4H-SiC(11-20) under nitrided SiO₂ (started beside C36)", "note": "In charge 0 the atoms ended in different forms in HSE06 and r²SCAN, so part of their difference is one of structure.", "HSE06": 0.56, "HISS": 0.31, "r²SCAN": 0.98}, {"member": "4.8 Å into the 4H-SiC from interface 2, 4H-SiC(11-20) under nitrided SiO₂ (started beside C68)", "HSE06": 0.57, "HISS": 0.33, "r²SCAN": 1.01}], "agreement": {"margin": 0.05, "all methods": {"on_each_member's_sign": {"agree": 5, "disagree": 2}, "on_each_pair's_order": {"agree": 20, "disagree": 0, "too_close_to_tell": 1}}, "HISS against HSE06": {"on_each_member's_sign": {"agree": 6, "disagree": 1}, "on_each_pair's_order": {"agree": 20, "disagree": 0, "too_close_to_tell": 1}, "mean_difference": -0.284, "mean_absolute_difference_as_percent_of_the_mean_size": 33.0, "mean_absolute_difference_in_changes_between_members_as_percent_of_their_mean_size": 3.4}, "r²SCAN against HSE06": {"on_each_member's_sign": {"agree": 6, "disagree": 1}, "on_each_pair's_order": {"agree": 20, "disagree": 0, "too_close_to_tell": 1}, "mean_difference": 0.469, "mean_absolute_difference_as_percent_of_the_mean_size": 54.4, "mean_absolute_difference_in_changes_between_members_as_percent_of_their_mean_size": 3.3}}}, {"quantity": "the level +1/0, in eV over the valence edge of 4H-SiC", "methods_and_checks": ["Plane-wave PAW DFT, with waves that fade out about a cutoff of 510 eV and end at 561, the one k-point (¼, ¼, ¼) and 0.01 eV of Gaussian smearing. The meta-GGA r²SCAN and the screened hybrid HSE06 each relaxed all the atoms, at a fixed lattice. Each cell is a periodic stack of 200 to 350 atoms or so, and a charge's images are corrected for in a model of layered dielectrics. Each charge has the lowest form that a search found near that site with the charge kept at the defect. Where a level lies outside the stack's gap, one of its charges is only metastable, and may lie several eV over a form that gives its carrier to the bands. A layer's band edges are calculated apart, in the same functional on a k-mesh, and lined up by the potential at its inner atoms. They are the bulk material's, and lack a thin layer's confinement, though a monolayer's are those of the lone sheet. A crystal's have r²SCAN's shift from spin–orbit coupling, which nothing else has, and a glass's lie in the tails of its bands. Against 10 measured levels of dangling bonds at Si and SiC under SiO₂, HSE06 was 0.58 eV off on average (28% of the gap). That failed our check, as it did no better between like cases than predicting no change. On Si its +1/0 levels were on average 0.31 eV too low (28%), and its 0/−1 levels 0.13 eV too high (12%). On SiC those of a C adatom over a second-layer C, which may not be the measured centre, were 2.01 eV too high (62%). On the hollow site, which was tried afterwards, its +1/0 level was 0.43 eV too low (13%), and its 0/−1 level 0.92 eV too high (28%). Against 46 measured levels of main-group defects in bulk crystals, placed in the middle of such stacks' channels, HSE06 gave a value for 43, and was 0.13 eV off on average (7% of the gap). That missed our marks, but beat predicting no change between like cases. Against 24 measured levels of transition metals placed likewise, HSE06 was 0.18 eV off on average (13% of the gap). That passed our check. Against 9 measured levels in insulators, which are less surely assigned, HSE06 gave a value for 7, and was 0.54 eV off on average (8% of the insulator's calculated gap), mostly too low. That missed our marks, but beat predicting no change between like cases. Against 36 measured valence offsets at insulators, HSE06 was 0.73 eV off on average (36% of their size), mostly too low. That missed our marks, but beat predicting no change between like cases. HSE06's isotropic hyperfine couplings were a median of 22% from 9 measured ones. That missed our marks, but beat predicting no change between like cases."], "members": [{"member": "in charge +1, 3.1 Å into the amorphous SiO₂ from interface 1, 4H-SiC(11-20) under nitrided SiO₂; in charge 0, 5.5 Å into the amorphous SiO₂ from interface 1, 4H-SiC(11-20) under nitrided SiO₂ (started beside O249)", "note": "In HSE06 these two charges are never the lowest together. Its own record counts from the other face of 4H-SiC, whose edge differs by -0.00 eV in HSE06.", "HSE06": 2.58, "HISS": 2.87, "TASK": 1.85, "r²SCAN": 2.07}, {"member": "in charge +1, 0.1 Å into the amorphous SiO₂ from interface 2, 4H-SiC(11-20) under nitrided SiO₂; in charge 0, 3.8 Å into the amorphous SiO₂ from interface 2, 4H-SiC(11-20) under nitrided SiO₂ (started beside O196)", "note": "In HSE06 these two charges are never the lowest together.", "HSE06": 3.77, "HISS": 4.06, "TASK": 3.36, "r²SCAN": 3.22}, {"member": "in charge +1, 0.0 Å into the amorphous SiO₂ from interface 2, 4H-SiC(11-20) under nitrided SiO₂; in charge 0, 3.8 Å into the amorphous SiO₂ from interface 2, 4H-SiC(11-20) under nitrided SiO₂ (started beside O206)", "note": "In HSE06 these two charges are never the lowest together.", "HSE06": 4.01, "HISS": 4.31, "TASK": 3.61, "r²SCAN": 3.46}, {"member": "in charge +1, 0.0 Å into the amorphous SiO₂ from interface 2, 4H-SiC(11-20) under nitrided SiO₂; in charge 0, 1.5 Å into the amorphous SiO₂ from interface 2, 4H-SiC(11-20) under nitrided SiO₂ (started beside O237)", "note": "In HSE06 these two charges are never the lowest together. In HSE06's charge 0 one of the stack's own H atoms has left its bond (Si1–H164) to form H₂, which makes another defect. Its energy and levels include that reaction.", "HSE06": 3.54, "HISS": 3.89, "TASK": 3.09, "r²SCAN": 2.96}, {"member": "in charge +1, 1.9 Å into the 4H-SiC from interface 2, 4H-SiC(11-20) under nitrided SiO₂; in charge 0, 1.5 Å into the 4H-SiC from interface 2, 4H-SiC(11-20) under nitrided SiO₂ (started beside C22)", "note": "In HSE06 these two charges are never the lowest together.", "HSE06": 2.09, "HISS": 2.34, "TASK": 1.66, "r²SCAN": 1.42}, {"member": "in charge +1, 3.3 Å into the 4H-SiC from interface 2, 4H-SiC(11-20) under nitrided SiO₂; in charge 0, 3.8 Å into the 4H-SiC from interface 2, 4H-SiC(11-20) under nitrided SiO₂ (started beside C36)", "note": "In HSE06 these two charges are never the lowest together. In charge 0 the atoms ended in different forms in HSE06 and r²SCAN, so part of their difference is one of structure.", "HSE06": 2.45, "HISS": 2.86, "TASK": 2.28, "r²SCAN": 1.99}, {"member": "in charge +1, 4.8 Å into the 4H-SiC from interface 2, 4H-SiC(11-20) under nitrided SiO₂; in charge 0, 5.3 Å into the 4H-SiC from interface 2, 4H-SiC(11-20) under nitrided SiO₂ (started beside C68)", "note": "In HSE06 these two charges are never the lowest together.", "HSE06": 2.42, "HISS": 2.83, "TASK": 2.24, "r²SCAN": 1.97}], "agreement": {"margin": 0.05, "HISS against HSE06": {"on_each_member's_sign": {"agree": 7, "disagree": 0}, "on_each_pair's_order": {"agree": 18, "disagree": 0, "too_close_to_tell": 3}, "mean_difference": 0.329, "mean_absolute_difference_as_percent_of_the_mean_size": 11.0, "mean_absolute_difference_in_changes_between_members_as_percent_of_their_mean_size": 8.2}, "TASK against HSE06": {"on_each_member's_sign": {"agree": 7, "disagree": 0}, "on_each_pair's_order": {"agree": 18, "disagree": 2, "too_close_to_tell": 1}, "mean_difference": -0.396, "mean_absolute_difference_as_percent_of_the_mean_size": 13.3, "mean_absolute_difference_in_changes_between_members_as_percent_of_their_mean_size": 23.6}, "r²SCAN against HSE06": {"on_each_member's_sign": {"agree": 7, "disagree": 0}, "on_each_pair's_order": {"agree": 20, "disagree": 0, "too_close_to_tell": 1}, "mean_difference": -0.539, "mean_absolute_difference_as_percent_of_the_mean_size": 18.1, "mean_absolute_difference_in_changes_between_members_as_percent_of_their_mean_size": 9.8}}}, {"quantity": "the formation energy of charge 0, in eV, with atoms exchanged with their elements", "methods_and_checks": ["Plane-wave PAW DFT, with waves that fade out about a cutoff of 510 eV and end at 561, the one k-point (¼, ¼, ¼) and 0.01 eV of Gaussian smearing. The meta-GGA r²SCAN and the screened hybrid HSE06 each relaxed all the atoms, at a fixed lattice. Each cell is a periodic stack of 200 to 350 atoms or so, and a charge's images are corrected for in a model of layered dielectrics. Each charge has the lowest form that a search found near that site with the charge kept at the defect. Where a level lies outside the stack's gap, one of its charges is only metastable, and may lie several eV over a form that gives its carrier to the bands. A layer's band edges are calculated apart, in the same functional on a k-mesh, and lined up by the potential at its inner atoms. They are the bulk material's, and lack a thin layer's confinement, though a monolayer's are those of the lone sheet. A crystal's have r²SCAN's shift from spin–orbit coupling, which nothing else has, and a glass's lie in the tails of its bands. Against 10 measured levels of dangling bonds at Si and SiC under SiO₂, HSE06 was 0.58 eV off on average (28% of the gap). That failed our check, as it did no better between like cases than predicting no change. On Si its +1/0 levels were on average 0.31 eV too low (28%), and its 0/−1 levels 0.13 eV too high (12%). On SiC those of a C adatom over a second-layer C, which may not be the measured centre, were 2.01 eV too high (62%). On the hollow site, which was tried afterwards, its +1/0 level was 0.43 eV too low (13%), and its 0/−1 level 0.92 eV too high (28%). Against 46 measured levels of main-group defects in bulk crystals, placed in the middle of such stacks' channels, HSE06 gave a value for 43, and was 0.13 eV off on average (7% of the gap). That missed our marks, but beat predicting no change between like cases. Against 24 measured levels of transition metals placed likewise, HSE06 was 0.18 eV off on average (13% of the gap). That passed our check. Against 9 measured levels in insulators, which are less surely assigned, HSE06 gave a value for 7, and was 0.54 eV off on average (8% of the insulator's calculated gap), mostly too low. That missed our marks, but beat predicting no change between like cases. Against 36 measured valence offsets at insulators, HSE06 was 0.73 eV off on average (36% of their size), mostly too low. That missed our marks, but beat predicting no change between like cases. HSE06's isotropic hyperfine couplings were a median of 22% from 9 measured ones. That missed our marks, but beat predicting no change between like cases."], "members": [{"member": "5.5 Å into the amorphous SiO₂ from interface 1, 4H-SiC(11-20) under nitrided SiO₂ (started beside O249)", "note": "Its own record counts from the other face of 4H-SiC, whose edge differs by -0.00 eV in HSE06.", "HSE06": 2.27, "HISS": 2.26, "r²SCAN": 2.25}, {"member": "3.8 Å into the amorphous SiO₂ from interface 2, 4H-SiC(11-20) under nitrided SiO₂ (started beside O196)", "HSE06": 2.39, "HISS": 2.37, "r²SCAN": 2.31}, {"member": "3.8 Å into the amorphous SiO₂ from interface 2, 4H-SiC(11-20) under nitrided SiO₂ (started beside O206)", "HSE06": 2.39, "HISS": 2.37, "r²SCAN": 2.31}, {"member": "1.5 Å into the amorphous SiO₂ from interface 2, 4H-SiC(11-20) under nitrided SiO₂ (started beside O237)", "note": "In HSE06's charge 0 one of the stack's own H atoms has left its bond (Si1–H164) to form H₂, which makes another defect. Its energy and levels include that reaction.", "HSE06": 2.09, "HISS": 2.13, "r²SCAN": 1.98}, {"member": "1.5 Å into the 4H-SiC from interface 2, 4H-SiC(11-20) under nitrided SiO₂ (started beside C22)", "HSE06": 2.23, "HISS": 2.22, "r²SCAN": 2.08}, {"member": "3.8 Å into the 4H-SiC from interface 2, 4H-SiC(11-20) under nitrided SiO₂ (started beside C36)", "note": "In charge 0 the atoms ended in different forms in HSE06 and r²SCAN, so part of their difference is one of structure.", "HSE06": 3.01, "HISS": 3.17, "r²SCAN": 2.97}, {"member": "5.3 Å into the 4H-SiC from interface 2, 4H-SiC(11-20) under nitrided SiO₂ (started beside C68)", "HSE06": 2.99, "HISS": 3.16, "r²SCAN": 2.98}], "agreement": {"margin": 0.05, "all methods": {"on_each_member's_sign": {"agree": 7, "disagree": 0}, "on_each_pair's_order": {"agree": 18, "disagree": 0, "too_close_to_tell": 3}}, "HISS against HSE06": {"on_each_member's_sign": {"agree": 7, "disagree": 0}, "on_each_pair's_order": {"agree": 18, "disagree": 0, "too_close_to_tell": 3}, "mean_difference": 0.0443, "mean_absolute_difference_as_percent_of_the_mean_size": 2.5, "mean_absolute_difference_in_changes_between_members_as_percent_of_their_mean_size": 22.3}, "r²SCAN against HSE06": {"on_each_member's_sign": {"agree": 7, "disagree": 0}, "on_each_pair's_order": {"agree": 18, "disagree": 0, "too_close_to_tell": 3}, "mean_difference": -0.07, "mean_absolute_difference_as_percent_of_the_mean_size": 2.8, "mean_absolute_difference_in_changes_between_members_as_percent_of_their_mean_size": 14.5}}}, {"quantity": "the level +1/−1, in eV over the valence edge of 4H-SiC", "methods_and_checks": ["Plane-wave PAW DFT, with waves that fade out about a cutoff of 510 eV and end at 561, the one k-point (¼, ¼, ¼) and 0.01 eV of Gaussian smearing. The meta-GGA r²SCAN and the screened hybrid HSE06 each relaxed all the atoms, at a fixed lattice. Each cell is a periodic stack of 200 to 350 atoms or so, and a charge's images are corrected for in a model of layered dielectrics. Each charge has the lowest form that a search found near that site with the charge kept at the defect. Where a level lies outside the stack's gap, one of its charges is only metastable, and may lie several eV over a form that gives its carrier to the bands. A layer's band edges are calculated apart, in the same functional on a k-mesh, and lined up by the potential at its inner atoms. They are the bulk material's, and lack a thin layer's confinement, though a monolayer's are those of the lone sheet. A crystal's have r²SCAN's shift from spin–orbit coupling, which nothing else has, and a glass's lie in the tails of its bands. Against 10 measured levels of dangling bonds at Si and SiC under SiO₂, HSE06 was 0.58 eV off on average (28% of the gap). That failed our check, as it did no better between like cases than predicting no change. On Si its +1/0 levels were on average 0.31 eV too low (28%), and its 0/−1 levels 0.13 eV too high (12%). On SiC those of a C adatom over a second-layer C, which may not be the measured centre, were 2.01 eV too high (62%). On the hollow site, which was tried afterwards, its +1/0 level was 0.43 eV too low (13%), and its 0/−1 level 0.92 eV too high (28%). Against 46 measured levels of main-group defects in bulk crystals, placed in the middle of such stacks' channels, HSE06 gave a value for 43, and was 0.13 eV off on average (7% of the gap). That missed our marks, but beat predicting no change between like cases. Against 24 measured levels of transition metals placed likewise, HSE06 was 0.18 eV off on average (13% of the gap). That passed our check. Against 9 measured levels in insulators, which are less surely assigned, HSE06 gave a value for 7, and was 0.54 eV off on average (8% of the insulator's calculated gap), mostly too low. That missed our marks, but beat predicting no change between like cases. Against 36 measured valence offsets at insulators, HSE06 was 0.73 eV off on average (36% of their size), mostly too low. That missed our marks, but beat predicting no change between like cases. HSE06's isotropic hyperfine couplings were a median of 22% from 9 measured ones. That missed our marks, but beat predicting no change between like cases."], "members": [{"member": "in charge +1, 3.1 Å into the amorphous SiO₂ from interface 1, 4H-SiC(11-20) under nitrided SiO₂; in charge −1, 3.5 Å into the amorphous SiO₂ from interface 2, 4H-SiC(11-20) under nitrided SiO₂ (started beside O249)", "note": "Its own record counts from the other face of 4H-SiC, whose edge differs by -0.00 eV in HSE06.", "HSE06": 1.94, "HISS": 2.28, "TASK": 1.46, "r²SCAN": 1.44}, {"member": "in charge +1, 0.1 Å into the amorphous SiO₂ from interface 2, 4H-SiC(11-20) under nitrided SiO₂; in charge −1, 3.5 Å into the amorphous SiO₂ from interface 2, 4H-SiC(11-20) under nitrided SiO₂ (started beside O196)", "HSE06": 2.47, "HISS": 2.82, "TASK": 2.02, "r²SCAN": 1.98}, {"member": "in charge +1, 0.0 Å into the amorphous SiO₂ from interface 2, 4H-SiC(11-20) under nitrided SiO₂; in charge −1, 3.5 Å into the amorphous SiO₂ from interface 2, 4H-SiC(11-20) under nitrided SiO₂ (started beside O206)", "HSE06": 2.59, "HISS": 2.95, "TASK": 2.15, "r²SCAN": 2.1}, {"member": "in charge +1, 0.0 Å into the amorphous SiO₂ from interface 2, 4H-SiC(11-20) under nitrided SiO₂; in charge −1, 2.4 Å into the amorphous SiO₂ from interface 2, 4H-SiC(11-20) under nitrided SiO₂ (started beside O237)", "note": "In HSE06's charge 0 one of the stack's own H atoms has left its bond (Si1–H164) to form H₂, which makes another defect. Its energy and levels include that reaction.", "HSE06": 2.57, "HISS": 2.86, "TASK": 2.16, "r²SCAN": 2.09}, {"member": "in charge +1, 1.9 Å into the 4H-SiC from interface 2, 4H-SiC(11-20) under nitrided SiO₂; in charge −1, 3.8 Å into the 4H-SiC from interface 2, 4H-SiC(11-20) under nitrided SiO₂ (started beside C22)", "HSE06": 2.08, "HISS": 2.43, "TASK": 1.68, "r²SCAN": 1.61}, {"member": "in charge +1, 3.3 Å into the 4H-SiC from interface 2, 4H-SiC(11-20) under nitrided SiO₂; in charge −1, 3.7 Å into the 4H-SiC from interface 2, 4H-SiC(11-20) under nitrided SiO₂ (started beside C36)", "note": "In charge 0 the atoms ended in different forms in HSE06 and r²SCAN, so part of their difference is one of structure.", "HSE06": 1.81, "HISS": 2.16, "TASK": 1.48, "r²SCAN": 1.4}, {"member": "in charge +1, 4.8 Å into the 4H-SiC from interface 2, 4H-SiC(11-20) under nitrided SiO₂; in charge −1, 6.8 Å into the 4H-SiC from interface 2, 4H-SiC(11-20) under nitrided SiO₂ (started beside C68)", "HSE06": 1.82, "HISS": 2.17, "TASK": 1.49, "r²SCAN": 1.41}], "agreement": {"margin": 0.05, "HISS against HSE06": {"on_each_member's_sign": {"agree": 7, "disagree": 0}, "on_each_pair's_order": {"agree": 18, "disagree": 0, "too_close_to_tell": 3}, "mean_difference": 0.341, "mean_absolute_difference_as_percent_of_the_mean_size": 15.6, "mean_absolute_difference_in_changes_between_members_as_percent_of_their_mean_size": 5.3}, "TASK against HSE06": {"on_each_member's_sign": {"agree": 7, "disagree": 0}, "on_each_pair's_order": {"agree": 17, "disagree": 0, "too_close_to_tell": 4}, "mean_difference": -0.406, "mean_absolute_difference_as_percent_of_the_mean_size": 18.6, "mean_absolute_difference_in_changes_between_members_as_percent_of_their_mean_size": 16.7}, "r²SCAN against HSE06": {"on_each_member's_sign": {"agree": 7, "disagree": 0}, "on_each_pair's_order": {"agree": 17, "disagree": 0, "too_close_to_tell": 4}, "mean_difference": -0.464, "mean_absolute_difference_as_percent_of_the_mean_size": 21.3, "mean_absolute_difference_in_changes_between_members_as_percent_of_their_mean_size": 10.3}}}, {"quantity": "the level 0/−1, in eV over the valence edge of 4H-SiC", "methods_and_checks": ["Plane-wave PAW DFT, with waves that fade out about a cutoff of 510 eV and end at 561, the one k-point (¼, ¼, ¼) and 0.01 eV of Gaussian smearing. The meta-GGA r²SCAN and the screened hybrid HSE06 each relaxed all the atoms, at a fixed lattice. Each cell is a periodic stack of 200 to 350 atoms or so, and a charge's images are corrected for in a model of layered dielectrics. Each charge has the lowest form that a search found near that site with the charge kept at the defect. Where a level lies outside the stack's gap, one of its charges is only metastable, and may lie several eV over a form that gives its carrier to the bands. A layer's band edges are calculated apart, in the same functional on a k-mesh, and lined up by the potential at its inner atoms. They are the bulk material's, and lack a thin layer's confinement, though a monolayer's are those of the lone sheet. A crystal's have r²SCAN's shift from spin–orbit coupling, which nothing else has, and a glass's lie in the tails of its bands. Against 10 measured levels of dangling bonds at Si and SiC under SiO₂, HSE06 was 0.58 eV off on average (28% of the gap). That failed our check, as it did no better between like cases than predicting no change. On Si its +1/0 levels were on average 0.31 eV too low (28%), and its 0/−1 levels 0.13 eV too high (12%). On SiC those of a C adatom over a second-layer C, which may not be the measured centre, were 2.01 eV too high (62%). On the hollow site, which was tried afterwards, its +1/0 level was 0.43 eV too low (13%), and its 0/−1 level 0.92 eV too high (28%). Against 46 measured levels of main-group defects in bulk crystals, placed in the middle of such stacks' channels, HSE06 gave a value for 43, and was 0.13 eV off on average (7% of the gap). That missed our marks, but beat predicting no change between like cases. Against 24 measured levels of transition metals placed likewise, HSE06 was 0.18 eV off on average (13% of the gap). That passed our check. Against 9 measured levels in insulators, which are less surely assigned, HSE06 gave a value for 7, and was 0.54 eV off on average (8% of the insulator's calculated gap), mostly too low. That missed our marks, but beat predicting no change between like cases. Against 36 measured valence offsets at insulators, HSE06 was 0.73 eV off on average (36% of their size), mostly too low. That missed our marks, but beat predicting no change between like cases. HSE06's isotropic hyperfine couplings were a median of 22% from 9 measured ones. That missed our marks, but beat predicting no change between like cases."], "members": [{"member": "in charge 0, 5.5 Å into the amorphous SiO₂ from interface 1, 4H-SiC(11-20) under nitrided SiO₂; in charge −1, 3.5 Å into the amorphous SiO₂ from interface 2, 4H-SiC(11-20) under nitrided SiO₂ (started beside O249)", "note": "In HSE06 these two charges are never the lowest together. Its own record counts from the other face of 4H-SiC, whose edge differs by -0.00 eV in HSE06.", "HSE06": 1.3, "HISS": 1.69, "TASK": 1.07, "r²SCAN": 0.81}, {"member": "in charge 0, 3.8 Å into the amorphous SiO₂ from interface 2, 4H-SiC(11-20) under nitrided SiO₂; in charge −1, 3.5 Å into the amorphous SiO₂ from interface 2, 4H-SiC(11-20) under nitrided SiO₂ (started beside O196)", "note": "In HSE06 these two charges are never the lowest together.", "HSE06": 1.18, "HISS": 1.58, "TASK": 0.68, "r²SCAN": 0.75}, {"member": "in charge 0, 3.8 Å into the amorphous SiO₂ from interface 2, 4H-SiC(11-20) under nitrided SiO₂; in charge −1, 3.5 Å into the amorphous SiO₂ from interface 2, 4H-SiC(11-20) under nitrided SiO₂ (started beside O206)", "note": "In HSE06 these two charges are never the lowest together.", "HSE06": 1.18, "HISS": 1.58, "TASK": 0.68, "r²SCAN": 0.75}, {"member": "in charge 0, 1.5 Å into the amorphous SiO₂ from interface 2, 4H-SiC(11-20) under nitrided SiO₂; in charge −1, 2.4 Å into the amorphous SiO₂ from interface 2, 4H-SiC(11-20) under nitrided SiO₂ (started beside O237)", "note": "In HSE06 these two charges are never the lowest together. In HSE06's charge 0 one of the stack's own H atoms has left its bond (Si1–H164) to form H₂, which makes another defect. Its energy and levels include that reaction.", "HSE06": 1.61, "HISS": 1.84, "TASK": 1.23, "r²SCAN": 1.21}, {"member": "in charge 0, 1.5 Å into the 4H-SiC from interface 2, 4H-SiC(11-20) under nitrided SiO₂; in charge −1, 3.8 Å into the 4H-SiC from interface 2, 4H-SiC(11-20) under nitrided SiO₂ (started beside C22)", "note": "In HSE06 these two charges are never the lowest together.", "HSE06": 2.06, "HISS": 2.53, "TASK": 1.71, "r²SCAN": 1.81}, {"member": "in charge 0, 3.8 Å into the 4H-SiC from interface 2, 4H-SiC(11-20) under nitrided SiO₂; in charge −1, 3.7 Å into the 4H-SiC from interface 2, 4H-SiC(11-20) under nitrided SiO₂ (started beside C36)", "note": "In HSE06 these two charges are never the lowest together. In charge 0 the atoms ended in different forms in HSE06 and r²SCAN, so part of their difference is one of structure.", "HSE06": 1.17, "HISS": 1.46, "TASK": 0.68, "r²SCAN": 0.8}, {"member": "in charge 0, 5.3 Å into the 4H-SiC from interface 2, 4H-SiC(11-20) under nitrided SiO₂; in charge −1, 6.8 Å into the 4H-SiC from interface 2, 4H-SiC(11-20) under nitrided SiO₂ (started beside C68)", "note": "In HSE06 these two charges are never the lowest together.", "HSE06": 1.23, "HISS": 1.51, "TASK": 0.74, "r²SCAN": 0.84}], "agreement": {"margin": 0.05, "HISS against HSE06": {"on_each_member's_sign": {"agree": 7, "disagree": 0}, "on_each_pair's_order": {"agree": 15, "disagree": 0, "too_close_to_tell": 6}, "mean_difference": 0.351, "mean_absolute_difference_as_percent_of_the_mean_size": 25.3, "mean_absolute_difference_in_changes_between_members_as_percent_of_their_mean_size": 29.3}, "TASK against HSE06": {"on_each_member's_sign": {"agree": 7, "disagree": 0}, "on_each_pair's_order": {"agree": 16, "disagree": 0, "too_close_to_tell": 5}, "mean_difference": -0.42, "mean_absolute_difference_as_percent_of_the_mean_size": 30.2, "mean_absolute_difference_in_changes_between_members_as_percent_of_their_mean_size": 33.4}, "r²SCAN against HSE06": {"on_each_member's_sign": {"agree": 7, "disagree": 0}, "on_each_pair's_order": {"agree": 13, "disagree": 0, "too_close_to_tell": 8}, "mean_difference": -0.394, "mean_absolute_difference_as_percent_of_the_mean_size": 28.4, "mean_absolute_difference_in_changes_between_members_as_percent_of_their_mean_size": 24.1}}}, {"quantity": "the formation energy of charge −1, in eV, with atoms exchanged with their elements and the Fermi level at the valence edge of 4H-SiC", "methods_and_checks": ["Plane-wave PAW DFT, with waves that fade out about a cutoff of 510 eV and end at 561, the one k-point (¼, ¼, ¼) and 0.01 eV of Gaussian smearing. The meta-GGA r²SCAN and the screened hybrid HSE06 each relaxed all the atoms, at a fixed lattice. Each cell is a periodic stack of 200 to 350 atoms or so, and a charge's images are corrected for in a model of layered dielectrics. Each charge has the lowest form that a search found near that site with the charge kept at the defect. Where a level lies outside the stack's gap, one of its charges is only metastable, and may lie several eV over a form that gives its carrier to the bands. A layer's band edges are calculated apart, in the same functional on a k-mesh, and lined up by the potential at its inner atoms. They are the bulk material's, and lack a thin layer's confinement, though a monolayer's are those of the lone sheet. A crystal's have r²SCAN's shift from spin–orbit coupling, which nothing else has, and a glass's lie in the tails of its bands. Against 10 measured levels of dangling bonds at Si and SiC under SiO₂, HSE06 was 0.58 eV off on average (28% of the gap). That failed our check, as it did no better between like cases than predicting no change. On Si its +1/0 levels were on average 0.31 eV too low (28%), and its 0/−1 levels 0.13 eV too high (12%). On SiC those of a C adatom over a second-layer C, which may not be the measured centre, were 2.01 eV too high (62%). On the hollow site, which was tried afterwards, its +1/0 level was 0.43 eV too low (13%), and its 0/−1 level 0.92 eV too high (28%). Against 46 measured levels of main-group defects in bulk crystals, placed in the middle of such stacks' channels, HSE06 gave a value for 43, and was 0.13 eV off on average (7% of the gap). That missed our marks, but beat predicting no change between like cases. Against 24 measured levels of transition metals placed likewise, HSE06 was 0.18 eV off on average (13% of the gap). That passed our check. Against 9 measured levels in insulators, which are less surely assigned, HSE06 gave a value for 7, and was 0.54 eV off on average (8% of the insulator's calculated gap), mostly too low. That missed our marks, but beat predicting no change between like cases. Against 36 measured valence offsets at insulators, HSE06 was 0.73 eV off on average (36% of their size), mostly too low. That missed our marks, but beat predicting no change between like cases. HSE06's isotropic hyperfine couplings were a median of 22% from 9 measured ones. That missed our marks, but beat predicting no change between like cases."], "members": [{"member": "3.5 Å into the amorphous SiO₂ from interface 2, 4H-SiC(11-20) under nitrided SiO₂ (started beside O249)", "note": "Its own record counts from the other face of 4H-SiC, whose edge differs by -0.00 eV in HSE06.", "HSE06": 3.57, "HISS": 3.95, "r²SCAN": 3.06}, {"member": "3.5 Å into the amorphous SiO₂ from interface 2, 4H-SiC(11-20) under nitrided SiO₂ (started beside O196)", "HSE06": 3.57, "HISS": 3.95, "r²SCAN": 3.06}, {"member": "3.5 Å into the amorphous SiO₂ from interface 2, 4H-SiC(11-20) under nitrided SiO₂ (started beside O206)", "HSE06": 3.57, "HISS": 3.95, "r²SCAN": 3.06}, {"member": "2.4 Å into the amorphous SiO₂ from interface 2, 4H-SiC(11-20) under nitrided SiO₂ (started beside O237)", "note": "In HSE06's charge 0 one of the stack's own H atoms has left its bond (Si1–H164) to form H₂, which makes another defect. Its energy and levels include that reaction.", "HSE06": 3.7, "HISS": 3.97, "r²SCAN": 3.19}, {"member": "3.7 Å into the 4H-SiC from interface 2, 4H-SiC(11-20) under nitrided SiO₂ (started beside C36)", "note": "In charge 0 the atoms ended in different forms in HSE06 and r²SCAN, so part of their difference is one of structure.", "HSE06": 4.17, "HISS": 4.63, "r²SCAN": 3.77}, {"member": "3.8 Å into the 4H-SiC from interface 2, 4H-SiC(11-20) under nitrided SiO₂ (started beside C22)", "HSE06": 4.29, "HISS": 4.75, "r²SCAN": 3.88}, {"member": "6.8 Å into the 4H-SiC from interface 2, 4H-SiC(11-20) under nitrided SiO₂ (started beside C68)", "HSE06": 4.22, "HISS": 4.67, "r²SCAN": 3.82}], "agreement": {"margin": 0.05, "all methods": {"on_each_member's_sign": {"agree": 7, "disagree": 0}, "on_each_pair's_order": {"agree": 14, "disagree": 0, "too_close_to_tell": 7}}, "HISS against HSE06": {"on_each_member's_sign": {"agree": 7, "disagree": 0}, "on_each_pair's_order": {"agree": 14, "disagree": 0, "too_close_to_tell": 7}, "mean_difference": 0.397, "mean_absolute_difference_as_percent_of_the_mean_size": 10.3, "mean_absolute_difference_in_changes_between_members_as_percent_of_their_mean_size": 19.7}, "r²SCAN against HSE06": {"on_each_member's_sign": {"agree": 7, "disagree": 0}, "on_each_pair's_order": {"agree": 17, "disagree": 0, "too_close_to_tell": 4}, "mean_difference": -0.464, "mean_absolute_difference_as_percent_of_the_mean_size": 12.0, "mean_absolute_difference_in_changes_between_members_as_percent_of_their_mean_size": 16.0}}}]}